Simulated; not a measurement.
{"formula": "K2LiCdCl5", "space_group": "Cmc2_1", "property": "Bader charges", "method": {"name": "r²SCAN+rVV10, with Bader's analysis of the density", "program": "our DFT code", "known_error": "In our tests on over 100 crystals, our DFT code's and VASP's mean charges of an element differed by 0.01 e in the median, and by about 0.3 e at most, in perchlorates, where our DFT code's match a calculation with all the electrons."}, "notes": ["Sites are numbered by element in the order of the structure's list, and are given only where an element's atoms differ by 0.05 e or more.", "A Bader charge is not an oxidation state: in a salt it's usually smaller, and in an alloy it also counts how the atoms share the space.", "Our own script averages the atoms' charges, and gives any maximum of the density on a bond between two like atoms of a non-metal or metalloid to those atoms.", "The remaining notes are on the crystal's structure and ground state.", "The gap of a halide in r²SCAN+rVV10 is typically 25 to 35% too narrow, by our tests."], "values": {"mean_charges_e": {"K": 0.86, "Li": 0.9, "Cd": 1.21, "Cl": -0.77}, "charges_of_unlike_sites_e": {"Cl1": -0.79, "Cl2": -0.71, "Cl3": -0.74, "Cl4": -0.74, "Cl5": -0.85}, "mean_basin_volumes_Å3": {"K": 20.5, "Li": 3.6, "Cd": 16.1, "Cl": 32.8}}, "structure": {"cell": {"a": 4.037, "b": 17.561, "c": 12.661}, "sites": [["K", "4a", 0, 0.1057, 0], ["K", "4a", 0, 0.1289, 0.3716], ["Li", "4a", 0, 0.4439, 0.2404], ["Cd", "4a", 0, 0.2091, 0.6623], ["Cl", "4a", 0, 0.0606, 0.6446], ["Cl", "4a", 0, 0.2846, 0.0232], ["Cl", "4a", 0, 0.3088, 0.3036], ["Cl", "4a", 0, 0.353, 0.6812], ["Cl", "4a", 0, 0.5016, 0.4001]], "relaxed_in": "r²SCAN+rVV10", "starting_structure": "a calculated one from the Alexandria database"}, "ground_state": {"method": "r²SCAN+rVV10", "program": "our DFT code", "energy_above_hull_meV_per_atom": 12, "magnetic_order": "none"}, "run_times": {"this_property": ["Our DFT code, r²SCAN+rVV10 single point with Bader charges (18 atoms, 120 k-points): 21 s on 16 vCPUs (Intel Xeon)."]}}